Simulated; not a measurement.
{"formula": "Cs3TlMn2Br9", "space_group": "P-3m1", "property": "band gap", "method": {"name": "HSE06, without phonons or spin–orbit coupling", "program": "dft", "known_error": "In our tests HSE06 left no gap in two magnets that are measured to have one of about 1 eV or more."}, "notes": ["The calculation keeps the crystal's symmetry, so it could miss a gap that needs orbitals or charges to order, or atoms to pair.", "The remaining notes are on the crystal's structure and ground state.", "r²SCAN+U+rVV10 can choose the wrong magnetic order, or give one to a crystal that really has none."], "caution": "The crystal's structure or ground state is in some doubt; see the notes after the results.", "structure": {"cell": {"a": 7.76, "c": 9.546}, "sites": [["Cs", "1a", 0, 0, 0], ["Cs", "2d", "1/3", "2/3", 0.3338], ["Tl", "1b", 0, 0, 0.5], ["Mn", "2d", "1/3", "2/3", 0.8434], ["Br", "3e", 0.5, 0, 0], ["Br", "6i", 0.1752, 0.8248, 0.6802]], "relaxed_in": "r²SCAN+U+rVV10 (U = 1.7 eV on Mn)", "starting_structure": "a calculated one from the Alexandria database"}, "values": {"band_gap_eV": 0.0, "sizes_of_the_largest_moments_within_atomic_spheres_μB": {"Mn": 4.47, "Tl": 0.16}}, "ground_state": {"method": "r²SCAN+U+rVV10", "program": "dft", "energy_above_hull_meV_per_atom": 36, "band_gap_eV": 0.0, "band_gap_with_spin_orbit_eV": 0.0, "magnetic_order": "antiferromagnetic"}, "notes_on_the_results": {"notes": ["The remaining notes are on the crystal's structure and ground state.", "The ground state's Fermi level lies about 1.0 eV below a gap of about 2.4 eV, with 2 holes between them for every 30 atoms.", "The crystal comes out as a metal with its U, which suits insulators: a U favours moments, and an order of charges or orbitals that would open a gap can be missed."]}, "run_times": {"this_property": ["HSE06 single point with band energies, 2 runs (30 atoms, 9 k-points, bands at 4 k-points, spin-polarised): 63 to 75 s each on 32 vCPUs (Intel Xeon).", "PBEsol+U single point, 2 runs (30 atoms, 4 k-points, spin-polarised): 7 to 15 s each on 4 vCPUs.", "PBEsol+U search for the lowest filling of the orbitals (30 atoms, 4 k-points, spin-polarised, light settings): 11 s on 4 vCPUs (AMD EPYC).", "Together these used 76 vCPU-minutes."]}}